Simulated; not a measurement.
{"layers_of": "Si", "formula": "Si", "series": "Only the coverage changes.", "face": "Ir(211)", "about": "Part of a network of reactions for the thermal atomic layer deposition of Ir on itself. The slab was cut from the crystal at rev-vdW-DF2's lattice (a = 3.859 Å), and is 8.5 Å thick, with its lowest 50% of atoms held. It has (111) terraces three atoms wide, between (100) steps. In rev-vdW-DF2's tests of this slab with Cl, CO and an adatom, a finer k-mesh than the energies' moved an energy of adsorption by up to 0.008 eV (0.4%), a wider cell (where the site was the same) by 0.009 eV (0.5%), and more held layers by 0.02 eV (1.2%), where the percentages are of those energies' mean size.", "method": "Plane-wave PAW DFT in our DFT code. rev-vdW-DF2 made the structures and vibrations, from starts that learned potentials proposed, and r²SCAN+rVV10, optB88-vdW and RPBE are single points on those structures. optB88-vdW is close kin to rev-vdW-DF2, so their agreement shows little. RPBE has no dispersion, so it binds large fragments too weakly, to the slab and to each other. A star marks what is adsorbed. Energies are electronic, with no zero-point energy unless they say so. PET-MAD ran with D3 dispersion. The slab is Ir72, with its lowest 36 atoms held, in a cell of 1.09 nm² by 25 Å, with a dipole correction. Its k-mesh is 2×2 shifted for structures and 3×3 shifted for energies, which are extrapolated from a Gaussian smearing of 0.2 eV. Each energy had a search for lower electronic states. rev-vdW-DF2's also tested for a magnet, and the other methods have spin only where it found one. Each layer is the lowest that was found with every copy whole and touching the slab, and with no atom of the slab over about 1.8 Å from its site. It has to repeat with the cell, so an order that doesn't fit is missed. Copies may not come within bonding distance, of about 1.25 single bonds, except by metal, Si or B atoms, or as bare P. Nothing here tests a layer against breaking up, or against a compound of the film.", "known_errors": ["Against 9 binding energies of H, O and small molecules on Ru, Rh and Ir, derived from measurements, the mean absolute error was 0.33 eV (29% of the mean size) in rev-vdW-DF2, 0.49 (43%) in r²SCAN+rVV10, 0.33 (29%) in optB88-vdW and 0.29 (25%) in RPBE. In rev-vdW-DF2, all of them were too strong. RPBE's error is mostly that of NH₃ and two alkanes, which it binds too weakly or not at all. In rev-vdW-DF2, 7 differences between them of over 0.2 eV (0.61 on average) were 25% off, and 100% had the right sign. So rev-vdW-DF2 missed our pass mark (0.2 eV and 25%, with differences under 50% off and 85% right in sign). Trends between faces are barely tested. No measured case had a halogen, a precursor or a large ligand, or was on Mo or a compound.", "Against the 7 densest layers seen in vacuum on Ru and Rh, the mean absolute error was 0.10 of a layer (17% of the mean size) in rev-vdW-DF2, 0.14 (23%) in r²SCAN+rVV10, 0.10 (17%) in optB88-vdW and 0.08 (14%) in RPBE. Ours end where one more molecule binds by under 30 kT, partly at assumed temperatures, and Cl's and Br's were 56% and 31% too dense in rev-vdW-DF2, though slow sticking may limit the measured ones. Against 2 measured falls of binding with coverage on Ru, the mean absolute error was 0.18 eV (41% of the mean size) in rev-vdW-DF2, 0.15 (34%) in r²SCAN+rVV10, 0.18 (40%) in optB88-vdW and 0.07 (16%) in RPBE. So rev-vdW-DF2 met our pass mark (20% in the layers, and 0.2 eV and 50% in the falls). No measured case was of a large ligand, or on Mo or a compound.", "For 42 random fragments and faces, a search twice as long from another seed differed by 0.010 eV a copy on average over 216 counts (4% of their mean change with coverage), and 0.24 at worst, where no atom of the slab had moved by over 0.8 Å. Where one had, it was 0.037 eV a copy on average over 69 counts (11% of their mean change with coverage), and 0.23 at worst.", "In 54 random cases with no spin in the narrower cells, VASP's r²SCAN+rVV10 gave the changes in a copy's mean energy with coverage within 0.011 eV of this program's on average (2.4% of their mean size), and 0.05 eV at worst."], "search": "At each count the learned potential PET-MAD began 64 to 96 relaxations, of ordered and random arrangements and of changes to the lowest. Another learned potential also ranked the lowest, with short anneals. DFT relaxed up to 4 of each count, and a lower one may exist.", "reaction": "SiH4(g) → Si* + 2 H2(g)", "how_to_read": "A further copy's energy is the mean for those added since the row before. Structures have z from the clean slab's highest atom. Only the last listed copy vibrates, with everything else still, and it needn't be a typical one.", "clean_face_in_rev-vdW-DF2": {"sides_Å": [[10.57, 0.0], [-2.11, 10.35]], "repeats_of_its_smallest_cell": 6, "work_function_eV": 5.53}, "layers": [{"copies": 1, "per_nm²": 0.9, "in_rev-vdW-DF2": {"copies_by_their_bonds": {"Si to 5 Ir": 1}, "bonds_to_the_slab_Å": {"Si–Ir": "2.42 to 2.74"}, "mean_bader_charge_e": 0.8, "work_function_eV": 5.48, "largest_move_of_a_slab_atom_Å": 0.11, "the_last_copy's_wavenumbers_cm-1": "206 246 293", "structure_Å": "Si 7.22 2.37 0.56"}}, {"copies": 4, "per_nm²": 3.7, "mean_of_all_copies_eV": {"rev-vdW-DF2": -2.27, "r²SCAN+rVV10": -2.45, "optB88-vdW": -2.06, "RPBE": -1.89}, "in_rev-vdW-DF2": {"copies_by_their_bonds": {"Si to 5 Ir": 4}, "bonds_to_the_slab_Å": {"Si–Ir": "2.39 to 2.76"}, "to_the_nearest_other_copy_Å": "2.89 to 5.30", "contacts_of_bonding_length_between_copies": {"Si–Si": 2}, "mean_bader_charge_e": 0.77, "work_function_eV": 5.35, "largest_move_of_a_slab_atom_Å": 0.19, "the_last_copy's_wavenumbers_cm-1": "232 236 265", "structure_Å": "Si 0.88 7.54 0.56; Si 5.05 4.29 0.58; Si 9.53 0.63 0.58; Si 7.34 2.52 0.59"}}, {"copies": 6, "per_nm²": 5.5, "mean_of_all_copies_eV": {"rev-vdW-DF2": -2.01, "r²SCAN+rVV10": -2.15, "optB88-vdW": -1.8, "RPBE": -1.64}, "in_rev-vdW-DF2": {"copies_by_their_bonds": {"Si to 5 Ir": 5, "Si to 3 Ir": 1}, "bonds_to_the_slab_Å": {"Si–Ir": "2.34 to 2.62"}, "to_the_nearest_other_copy_Å": "2.78 to 3.68", "contacts_of_bonding_length_between_copies": {"Si–Si": 4}, "mean_bader_charge_e": 0.77, "work_function_eV": 5.21, "largest_move_of_a_slab_atom_Å": 0.27, "the_last_copy_is_bonded": "Si to 5 Ir", "the_last_copy's_wavenumbers_cm-1": "224 238 263", "structure_Å": "Si 0.87 7.77 0.59; Si 5.18 4.19 0.60; Si 9.55 0.68 0.59; Si 7.42 6.93 1.62; Si 7.37 2.48 0.60; Si 3.07 5.99 0.60"}}, {"copies": 8, "per_nm²": 7.3, "mean_of_all_copies_eV": {"rev-vdW-DF2": -1.82, "r²SCAN+rVV10": -1.93, "optB88-vdW": -1.64, "RPBE": -1.44}, "in_rev-vdW-DF2": {"copies_by_their_bonds": {"Si to 5 Ir": 5, "Si to 3 Ir": 3}, "bonds_to_the_slab_Å": {"Si–Ir": "2.35 to 2.59"}, "to_the_nearest_other_copy_Å": "2.76 to 3.65", "contacts_of_bonding_length_between_copies": {"Si–Si": 4}, "mean_bader_charge_e": 0.79, "work_function_eV": 5.1, "largest_move_of_a_slab_atom_Å": 0.29, "the_last_copy_is_bonded": "Si to 5 Ir", "the_last_copy's_wavenumbers_cm-1": "237 244 264", "structure_Å": "Si 2.95 6.02 0.60; Si 7.33 2.48 0.59; Si 11.62 -1.09 0.59; Si 9.52 5.19 1.67; Si 3.10 1.67 1.63; Si 3.53 8.90 1.40; Si 5.24 4.32 0.59; Si 9.50 0.77 0.59"}}, {"copies": 10, "per_nm²": 9.1, "mean_of_all_copies_eV": {"rev-vdW-DF2": -1.66, "r²SCAN+rVV10": -1.76, "optB88-vdW": -1.47, "RPBE": -1.3}, "in_rev-vdW-DF2": {"copies_by_their_bonds": {"Si to 5 Ir": 6, "Si to 3 Ir": 4}, "bonds_to_the_slab_Å": {"Si–Ir": "2.42 to 2.58"}, "to_the_nearest_other_copy_Å": "2.71 to 2.78", "contacts_of_bonding_length_between_copies": {"Si–Si": 8}, "mean_bader_charge_e": 0.74, "work_function_eV": 5.11, "largest_move_of_a_slab_atom_Å": 0.29, "the_last_copy_is_bonded": "Si to 5 Ir", "the_last_copy's_wavenumbers_cm-1": "235 253 289", "structure_Å": "Si 5.20 8.49 1.70; Si 0.97 3.31 1.70; Si 0.98 7.71 0.59; Si 7.32 2.54 0.59; Si 9.39 5.07 1.70; Si 5.16 -0.11 1.70; Si -1.10 9.44 0.63; Si 5.24 4.26 0.63; Si 3.13 5.96 0.59; Si 9.47 0.78 0.59"}}, {"copies": 12, "per_nm²": 11.0, "mean_of_all_copies_eV": {"rev-vdW-DF2": -1.51, "r²SCAN+rVV10": -1.59, "optB88-vdW": -1.32, "RPBE": -1.15}, "in_rev-vdW-DF2": {"copies_by_their_bonds": {"Si to 5 Ir": 6, "Si to 3 Ir": 6}, "bonds_to_the_slab_Å": {"Si–Ir": "2.44 to 2.50"}, "to_the_nearest_other_copy_Å": "2.73", "contacts_of_bonding_length_between_copies": {"Si–Si": 12}, "mean_bader_charge_e": 0.71, "work_function_eV": 5.05, "largest_move_of_a_slab_atom_Å": 0.3, "the_last_copy_is_bonded": "Si to 5 Ir", "the_last_copy's_wavenumbers_cm-1": "231 254 297"}}, {"copies": 14, "per_nm²": 12.8, "mean_of_all_copies_eV": {"rev-vdW-DF2": -1.34, "r²SCAN+rVV10": -1.43, "optB88-vdW": -1.15, "RPBE": -1.01}, "in_rev-vdW-DF2": {"copies_by_their_bonds": {"Si to 3 Ir": 6, "Si to 5 Ir": 6, "Si to 2 Ir": 2}, "bonds_to_the_slab_Å": {"Si–Ir": "2.35 to 2.67"}, "to_the_nearest_other_copy_Å": "2.39 to 2.61", "contacts_of_bonding_length_between_copies": {"Si–Si": 18}, "mean_bader_charge_e": 0.66, "work_function_eV": 4.77, "largest_move_of_a_slab_atom_Å": 0.59, "the_last_copy_is_bonded": "Si to 3 Ir", "the_last_copy's_wavenumbers_cm-1": "187 306 334"}}, {"copies": 18, "per_nm²": 16.4, "mean_of_all_copies_eV": {"rev-vdW-DF2": -1.03, "r²SCAN+rVV10": -1.09, "optB88-vdW": -0.86, "RPBE": -0.72}, "in_rev-vdW-DF2": {"copies_by_their_bonds": {"Si to 5 Ir": 6, "Si to 3 Ir": 5, "Si to 2 Ir": 4, "Si to 1 Ir": 3}, "bonds_to_the_slab_Å": {"Si–Ir": "2.33 to 2.84"}, "to_the_nearest_other_copy_Å": "2.29 to 2.53", "contacts_of_bonding_length_between_copies": {"Si–Si": 30}, "mean_bader_charge_e": 0.54, "work_function_eV": 4.72, "largest_move_of_a_slab_atom_Å": 0.74, "the_last_copy_is_bonded": "Si to 3 Ir", "the_last_copy's_wavenumbers_cm-1": "232 296 339"}}], "denser_layers": "With 24 copies DFT's relaxations left no such layer: a copy rose out of contact with the slab (3 starts). So the last row is where the search ended, and a real layer may saturate before or after it.", "lower_structures": ["In rev-vdW-DF2, with 18 in the cell, a start in which a copy rose out of contact with the slab ended 0.56 eV a cell lower, so that layer is at best metastable."], "run_times": ["a search for a fragment's layers with the learned potential PET-MAD (98 atoms): 3,565 s on 16 vCPUs (AMD EPYC).", "anneals by molecular dynamics, and relaxations with a learned potential, and not DFT, 10 runs (73 to 97 atoms): 114 to 182 s each on one shared H100.", "relaxations with a learned potential, and not DFT, 10 runs (73 to 97 atoms): 1 to 3 s each on one shared H100.", "rev-vdW-DF2 relaxation of a slab in our DFT code, 36 runs (72 to 97 atoms): 37 to 306 s each on 16 vCPUs (AMD EPYC, Intel Xeon).", "rev-vdW-DF2 single point on a slab in our DFT code, with a search for lower electronic states, 10 runs (72 to 90 atoms): 23 to 508 s each on 16 vCPUs (AMD EPYC).", "r²SCAN+rVV10 single point on a slab in our DFT code, with a search for lower electronic states, 9 runs (72 to 90 atoms): 120 to 255 s each on 16 vCPUs (AMD EPYC).", "optB88-vdW single point on a slab in our DFT code, with a search for lower electronic states, 9 runs (72 to 90 atoms): 46 to 79 s each on 16 vCPUs (AMD EPYC).", "RPBE single point on a slab in our DFT code, with a search for lower electronic states, 9 runs (72 to 90 atoms): 37 to 72 s each on 16 vCPUs (AMD EPYC).", "rev-vdW-DF2 force constants of an adsorbate by finite differences in our DFT code, 8 runs (73 to 90 atoms): 113 to 146 s each on 16 vCPUs (AMD EPYC)."]}